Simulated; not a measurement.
{"material": "amorphous Al₅₄Hf₂₅Si₂₁ oxide", "family": "amorphous high-κ oxides", "design": {"base": "Al", "second": "Si", "second_percent": 21, "third": "Hf", "third_percent": 25, "fourth": null, "fourth_percent": 0, "nitrogen": 0}, "nominal_atomic_percent": {"Al": 19.78, "Hf": 9.16, "O": 63.37, "Si": 7.69}, "method": "One cell of this glass, which learned potentials quenched from the melt and DFT then relaxed. One cell's values scatter about the glass's. Springs kept the hot anions from pairing. So fast a quench leaves more disorder than a real glass has, and the composition may really crystallise or unmix. VASP then calculated the cells in r²SCAN+rVV10 at one k-point, without spin. A cell counts as relaxed if no force is over 0.15 eV/Å. A learned potential proposes how the ions follow a strain or a field, and directions in which it slides are pinned. That can leave one cell's modulus a fifth too high. The moduli are Voigt's averages, an upper bound. Neighbours are counted within 1.32 times the cation's usual distance to its three nearest anions, and their means are over the cations. The mean bond length averages each kind of bond's median. The formation energy is from the elements' crystals and molecules, whose runs had their own cutoff and k-meshes, with no correction. The electrons' responses are plain r²SCAN's. The spectrum is of independent electrons on a finer mesh, with the empty bands raised by HSE06's shift. Tauc's line is fitted where α is 30,000 to 200,000 per cm, and no gap is given where it ends well below the cells' lowest transitions. The index is at 633 nm, from ε∞ in a finite field, with that spectrum's dispersion.", "check_against_measurements": {"summary": "Against measurements on dense films and bulk glasses of oxides and oxynitrides, this method's mean error, and its root-mean-square error in a change, were: density 1% low and 5% (45 cases); Young's modulus 18% low and 21% (29 cases); index 1% high and 3% (34 cases); dielectric constant κ 3% low and 37% (76 cases); Tauc gap 13% low and 23% (31 cases, and 1 with no value). Over amorphous materials of all sorts, they were 1% high and 2% for 50 bond lengths, and 1% high and 13% for 53 coordination numbers. No formation energy or thermal conductivity was compared.", "properties": {"density": {"bar": "met", "least_change_taken_as_resolved": "12%"}, "Young's modulus": {"bar": "missed, with an error in a change of 21% (23% among films), against a bar of 11% and 64% for predicting no change", "least_change_taken_as_resolved": "26%"}, "refractive index": {"bar": "missed, with an error in a change of 4.1% among films, against a bar of 3.5% and 19% for predicting no change", "least_change_taken_as_resolved": "7%"}, "dielectric constant κ": {"bar": "missed, with an error in a change of 37% (45% among films), against a bar of 15% and 90% for predicting no change", "least_change_taken_as_resolved": "57%"}, "Tauc gap": {"bar": "missed, with an error in a change of 23%, against a bar of 9% and 39% for predicting no change", "least_change_taken_as_resolved": "26%"}, "mean bond length": {"bar": "missed, with an error in a change of 2.7% among films, against a bar of 2% and 22% for predicting no change", "least_change_taken_as_resolved": "4%"}, "mean coordination number": {"bar": "missed, with an error in a change of 13% (15% among films), against a bar of 10% and 69% for predicting no change", "least_change_taken_as_resolved": "17%"}}}, "atoms_in_the_cell": {"Al": 20, "Hf": 9, "O": 64, "Si": 8}, "density_g_per_cm3": 4.611, "youngs_modulus_gpa": 123.435, "mean_coordination": 4.865, "mean_bond_length_angstrom": 1.874, "formation_energy_ev_per_atom": -3.266, "static_dielectric_constant": 8.817, "refractive_index": 1.729, "tauc_gap_ev": 5.98, "bulk_modulus_gpa": 100.628, "shear_modulus_gpa": 47.638, "electronic_dielectric_constant": 2.936, "hse06_gap_between_levels_at_gamma_ev": 5.628, "failures": [], "structure_from_the_learned_potential": {"cubic_cell_side_angstrom": 10.705, "positions_angstrom": {"Al": [[9.373, 5.991, 7.225], [7.109, 2.709, 8.827], [8.246, 4.99, 4.149], [2.417, 2.341, 1.317], [8.269, 8.685, 7.954], [5.153, 3.572, 10.577], [4.677, 0.866, 8.469], [0.12, 9.033, 7.058], [5.16, 0.865, 5.789], [0.399, 3.925, 0.168], [5.25, 8.743, 7.024], [1.383, 6.391, 5.497], [2.38, 9.635, 1.662], [6.605, 4.82, 6.44], [4.796, 9.288, 3.706], [4.263, 8.567, 9.994], [0.022, 1.385, 6.202], [1.095, 6.649, 2.306], [3.252, 5.379, 0.566], [2.852, 2.432, 7.282]], "Hf": [[1.317, 7.77, 10.033], [5.196, 0.373, 0.868], [2.051, 0.676, 4.389], [7.122, 7.671, 4.926], [1.482, 0.528, 9.808], [4.1, 6.354, 4.615], [3.797, 5.888, 8.303], [6.133, 6.836, 1.632], [10.433, 8.929, 4.06]], "O": [[7.753, 6.396, 0.186], [9.389, 4.349, 0.369], [0.392, 10.391, 5.724], [0.195, 4.181, 9.071], [4.748, 7.48, 3.035], [4.419, 2.216, 0.909], [2.875, 2.125, 3.209], [1.609, 9.761, 3.336], [1.406, 4.064, 4.098], [5.544, 2.145, 9.352], [4.916, 10.332, 9.771], [3.778, 4.43, 9.842], [9.653, 7.652, 7.624], [0.276, 5.333, 6.63], [7.437, 6.318, 3.298], [1.624, 2.575, 10.42], [4.487, 2.114, 6.787], [10.388, 7.209, 3.127], [1.342, 5.591, 0.766], [5.26, 10.467, 7.19], [2.988, 4.123, 1.869], [8.267, 5.758, 5.867], [7.962, 8.453, 1.5], [1.624, 6.31, 8.587], [9.25, 10.118, 7.69], [9.205, 10.162, 3.007], [8.521, 5.321, 8.593], [7.833, 8.712, 9.604], [10.245, 0.159, 10.168], [9.198, 2.166, 5.968], [2.654, 9.411, 10.423], [8.825, 8.508, 5.15], [7.145, 3.211, 7.15], [0.605, 3.051, 1.836], [6.775, 1.191, 5.303], [6.921, 8.227, 6.959], [7.182, 3.742, 4.838], [4.392, 7.946, 8.293], [5.463, 8.277, 0.527], [4.93, 8.392, 5.309], [5.874, 6.036, 5.399], [2.999, 6.347, 6.3], [10.101, 7.662, 10.614], [2.475, 4.119, 7.577], [4.065, 4.381, 4.296], [6.642, 9.276, 3.539], [8.254, 1.487, 9.016], [5.501, 5.19, 7.768], [0.137, 1.331, 8.036], [7.0, 0.279, 1.598], [2.126, 6.464, 3.816], [2.048, 0.591, 1.12], [3.376, 6.91, 10.272], [1.782, 1.858, 6.052], [4.078, 0.062, 4.647], [0.253, 1.721, 4.072], [1.696, 8.031, 1.417], [4.117, 9.982, 2.167], [6.959, 3.957, 10.125], [0.727, 7.965, 5.721], [9.579, 4.111, 3.578], [2.934, 1.153, 8.518], [1.075, 9.198, 8.549], [5.143, 5.237, 1.041]], "Si": [[8.276, 4.988, 10.158], [7.78, 9.827, 2.417], [8.537, 7.903, 0.068], [7.663, 2.44, 5.736], [9.556, 0.623, 8.784], [1.102, 4.87, 8.021], [2.882, 3.761, 3.452], [0.158, 3.195, 3.389]]}}, "structure_relaxed_by_dft": {"cubic_cell_side_angstrom": 10.693, "positions_angstrom": {"Al": [[9.361, 5.985, 7.211], [7.101, 2.712, 8.816], [8.234, 4.994, 4.137], [2.416, 2.339, 1.323], [8.263, 8.676, 7.935], [5.148, 3.574, 10.574], [4.68, 0.867, 8.453], [0.126, 9.018, 7.045], [5.169, 0.866, 5.78], [0.397, 3.914, 0.166], [5.238, 8.727, 7.022], [1.381, 6.374, 5.483], [2.374, 9.616, 1.661], [6.594, 4.82, 6.43], [4.792, 9.27, 3.702], [4.249, 8.558, 9.985], [0.031, 1.397, 6.155], [1.081, 6.632, 2.299], [3.25, 5.371, 0.572], [2.862, 2.432, 7.267]], "Hf": [[1.31, 7.752, 10.021], [5.166, 0.368, 0.862], [2.068, 0.655, 4.39], [7.119, 7.67, 4.927], [1.492, 0.529, 9.793], [4.093, 6.349, 4.616], [3.788, 5.882, 8.304], [6.125, 6.838, 1.636], [10.418, 8.918, 4.06]], "O": [[7.73, 6.397, 0.184], [9.381, 4.357, 0.374], [0.406, 10.372, 5.712], [0.183, 4.151, 9.052], [4.741, 7.476, 3.037], [4.399, 2.214, 0.908], [2.869, 2.116, 3.208], [1.599, 9.735, 3.33], [1.402, 4.049, 4.11], [5.539, 2.142, 9.346], [4.896, 10.319, 9.752], [3.767, 4.419, 9.832], [9.649, 7.641, 7.619], [0.276, 5.326, 6.615], [7.427, 6.325, 3.287], [1.623, 2.571, 10.411], [4.502, 2.116, 6.785], [10.366, 7.184, 3.137], [1.337, 5.58, 0.761], [5.261, 10.453, 7.176], [2.986, 4.126, 1.881], [8.262, 5.76, 5.849], [7.94, 8.451, 1.502], [1.614, 6.287, 8.59], [9.252, 10.103, 7.667], [9.196, 10.156, 2.998], [8.505, 5.321, 8.579], [7.831, 8.718, 9.59], [10.243, 0.171, 10.145], [9.197, 2.186, 5.959], [2.646, 9.4, 10.42], [8.819, 8.522, 5.169], [7.134, 3.213, 7.137], [0.605, 3.04, 1.839], [6.782, 1.185, 5.288], [6.904, 8.198, 6.962], [7.167, 3.748, 4.827], [4.371, 7.94, 8.288], [5.452, 8.283, 0.533], [4.911, 8.38, 5.31], [5.874, 6.03, 5.382], [2.99, 6.342, 6.3], [10.084, 7.646, 10.611], [2.475, 4.112, 7.565], [4.064, 4.365, 4.319], [6.635, 9.265, 3.542], [8.249, 1.491, 8.984], [5.498, 5.202, 7.756], [0.148, 1.332, 7.997], [6.97, 0.283, 1.595], [2.127, 6.446, 3.801], [2.055, 0.588, 1.12], [3.369, 6.901, 10.268], [1.805, 1.849, 6.035], [4.083, 0.059, 4.643], [0.258, 1.711, 4.089], [1.685, 8.014, 1.411], [4.106, 9.964, 2.175], [6.951, 3.955, 10.118], [0.73, 7.947, 5.712], [9.56, 4.097, 3.579], [2.939, 1.154, 8.501], [1.087, 9.18, 8.535], [5.139, 5.233, 1.041]], "Si": [[8.263, 4.99, 10.147], [7.763, 9.828, 2.416], [8.52, 7.901, 0.07], [7.659, 2.446, 5.722], [9.557, 0.63, 8.753], [1.095, 4.851, 8.009], [2.883, 3.752, 3.465], [0.153, 3.183, 3.391]]}}, "run_times": ["melt and quench on the learned potential PET-MAD-S 1.6 (with VASP's single points, to correct its pressure), 6 runs (101 atoms): 3,463 to 6,765 s each on 4 vCPUs (AMD EPYC, Intel Xeon).", "r²SCAN+rVV10 relaxation in VASP, 6 runs (101 atoms): 186 to 276 s each on 16 vCPUs (AMD EPYC, Intel Xeon).", "r²SCAN response to a field in VASP, 4 runs (101 atoms): 1,013 to 1,262 s each on 16 vCPUs (AMD EPYC).", "r²SCAN+rVV10 force constants in VASP, 4 runs (101 atoms): 385 to 660 s each on 16 vCPUs (AMD EPYC, Intel Xeon).", "r²SCAN+rVV10 elastic constants in VASP, 6 runs (101 atoms): 467 to 1,251 s each on 16 vCPUs (AMD EPYC, Intel Xeon).", "HSE06 levels in VASP, 4 runs (101 atoms): 160 to 242 s each on 16 vCPUs (AMD EPYC).", "r²SCAN optical spectrum in VASP, 4 runs (101 atoms): 372 to 885 s each on 16 vCPUs (AMD EPYC, Intel Xeon)."]}